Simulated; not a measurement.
{"formula": "ScCo5P3", "space_group": "Pnma", "property": "magnetic ground state among collinear orders", "method": {"name": "r²SCAN", "program": "dft", "known_error": "On metals of V to Ni other than oxides and halides in our tests, it told rightly whether a magnet has a net moment or is an antiferromagnet in 82 of 96, made strong magnets' net moments 14% too large on average, and gave moments to 13 of 22 that have no magnetic order. Its competing phases and elements may have used one too. Put on one zero, their energies agreed within 0.13 meV per atom in nine of ten, but about one magnetic run in fifty ended in another state."}, "notes": ["The moments are spins alone, and a site's is that within a sphere whose radius is about 0.4 of its atom's shortest bond.", "A label such as Co1 counts that element's sites, in the structure's order.", "Plain r²SCAN's moments in the antiferromagnetic metals that we tested were about right where the measured ones are large, but 1 to 2 μB too high where those are about 2 μB or less. Plain r²SCAN also gives moments, small or large, to many metals that have no magnetic order."], "caution": "Some of these results are doubtful; see the notes after them.", "structure": {"cell": {"a": 11.525, "b": 3.564, "c": 10.06}, "sites": [["Sc", "4c", 0.202, 0.25, 0.0798], ["Co", "4c", 0.1755, 0.25, 0.7773], ["Co", "4c", 0.2, 0.25, 0.3819], ["Co", "4c", 0.4324, 0.25, 0.9645], ["Co", "4c", 0.4851, 0.25, 0.5934], ["Co", "4c", 0.49, 0.25, 0.2132], ["P", "4c", 0.1166, 0.25, 0.5789], ["P", "4c", 0.366, 0.25, 0.7648], ["P", "4c", 0.3908, 0.25, 0.4011]], "relaxed_in": "r²SCAN", "starting_structure": "a calculated one from the Materials Project"}, "values": {"magnetic_order": "antiferromagnetic", "kind_of_order_is_decided_in_this_method": false, "net_moment_μB_per_formula_unit": 0.0, "site_moments_μB": {"Co1": [0.41, -0.41], "Co2": [0.11, -0.11], "Co3": [0.14, -0.14], "Co4": [0.6, -0.6], "Co5": [1.28, -1.28]}, "list_of_orders": [{"order": "the ground state's order (spins opposed in all of the Co1–Co4 pairs at 4.02 Å)", "energy_meV_per_magnetic_atom": -1.5}, {"order": "spins opposed in all of the Co1–Co3 pairs at 3.51 Å and all of the Co1–Co4 pairs at 4.02 Å", "energy_meV_per_magnetic_atom": -1.5}, {"order": "spins opposed in none of the Co3–Co3 pairs at 2.47 Å, all of the Co1–Co3 pairs at 3.51 Å, all of the Co1–Co4 pairs at 4.02 Å and all of the Co3–Co3 pairs at 7.20 Å", "energy_meV_per_magnetic_atom": -1.5}, {"order": "parallel spins", "energy_meV_per_magnetic_atom": 0}, {"order": "spins opposed in all of the Co3–Co3 pairs at 2.47 Å, 1/3 of the Co1–Co3 pairs at 3.51 Å, half of the Co1–Co4 pairs at 4.02 Å and none of the Co3–Co3 pairs at 7.20 Å", "energy_meV_per_magnetic_atom": 3.3}]}, "ground_state": {"method": "r²SCAN", "program": "dft", "energy_above_hull_meV_per_atom": 0}, "notes_on_the_results": {"notes": ["By their coarse meshes of k-points, the list's energies can be several meV off.", "With no atom moved, an order that alternates from cell to cell lies 11 meV per magnetic atom lower than the order that the search found.", "The magnetic order is undecided, since the lowest states are too close to rank with confidence. One of them has a net moment of 2.1 μB per formula unit, and the values are for another. Spins are parallel out to 5.70 Å, and opposed in all of the Co5–Co5 pairs at 5.81 Å and in all of the Co4–Co5 pairs at 5.88 Å. That leaves out the Co atoms with smaller moments. The spins form alternating (100) layers, 5.8 Å apart.", "This is the lowest state found from 63 collinear starts. The list's distances and energies, per magnetic atom, are from rougher runs with fewer k-points, on the structure relaxed from parallel spins. With the two compared states relaxed and with the full k-points, this state lies 1.5 meV per magnetic atom below parallel spins. The list leaves out further states, from +8.6 up. The atoms that count as magnetic here are 2/5 of the Co."]}}